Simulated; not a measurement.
{"material": "amorphous SiO₂/largely crystalline HfO₂ with an oxide layer of 75% P and 25% Y", "family": "dipole layers between amorphous silica and largely crystalline hafnia", "design": {"dopant": "P", "codopant": "Y", "share": 25}, "added_cations_1e14_per_cm2": {"P": 5.44, "Y": 1.81}, "method": "Learned potentials made this structure. NEP89 quenched the two films, and PET-MAD relaxed them, and then, with every mass set to 25 u, melted the middle of the stack at 5000 K, held it at 3200 K for 4.5 ps, cooled it to 1400 K in 9 ps and then to 100 K, and relaxed it. r²SCAN at 500 eV (PAW, Γ point, dipole correction) then relaxed it for up to 12 steps, towards 0.12 eV/Å. Atoms tagged 0 stayed where the potentials put them, and those tagged 2 moved as one body. The undoped stacks' and crystalline oxides' values were calculated beforehand in the DFT code, with the same PAW files. A threshold shift is the vacuum step of a blank, which is the same stack with a layer of HfO₂, less this stack's. Each film's order is measured by the strongest Bragg peak of its outermost 12 cations, which is 1 in a perfect crystal. With only that many atoms, even a glass has a sizeable peak by chance. They are mostly atoms that are held during the melt, so either film can be less ordered nearer the layer. A cell counts only if a chain of bonds to oxygen joins the silica to the hafnia. By our own rule, a bond is within 1.25 times the sum of two covalent radii, or 3.1 Å for Ag, Cd, Hg, Tl, Pb, Bi and Po. This test wasn't applied to the blank's cells, or to those of the check against measurements. In trials with P alone, no chain of bonds joined the silica to the hafnia in 3 of 16 cells. The shift of such a cell is that of two separate faces with the oxide between them, and not of a bonded gate stack.", "check_against_measurements": "This method missed its check: for six elements, differences between mean shifts were 0.32 V off, where 0.25 was allowed and predicting no change gives 0.44. That supports a large change's direction, and not its size. The other quantities are unchecked. No measured shift was compared for P. Measured with Y alone, in other stacks: −0.14 V for 0.1 nm of its oxide, and −0.22 V for 0.7 nm (Zheng et al., IEEE Transactions on Electron Devices, 2022).", "limits": "There is no silicon channel, gate metal or fixed charge, and the layer was put at the interface by hand. The potentials have no explicit long-range electrostatics. PET-MAD's energies favour large dipoles more than r²SCAN's do, so it probably exaggerates differences between layers. The slab's free faces can set its gap. The melt's height is fixed by an assumed volume for each oxide, which the added thickness mostly repeats.", "zero_of_the_shifts": "The blank only adds HfO₂ to HfO₂, which should shift nothing, yet its vacuum step lies 0.26 ± 0.05 V from that of the stack with no layer, for an unknown cause. So the zero of these shifts is unsure by about that much, and those from the blank were mostly more negative than the measured ones.", "threshold_shift_of_all_cells_V": {"mean": -0.42, "standard_error": 0.111, "cells": 114, "mean_from_the_stack_with_no_layer": -0.139}, "r2SCAN": {"vacuum_step_hafnia_less_silica_eV": -1.99, "slab_gap_eV": 3.444, "highest_filled_state_shares": {"Si": 0.0, "O": 0.93, "Hf": 0.01, "P": 0.05, "Y": 0.0}, "lowest_empty_state_shares": {"Si": 0.0, "O": 0.45, "Hf": 0.54, "P": 0.0, "Y": 0.01}, "threshold_shift_V": 0.015, "largest_force_left_eV_per_angstrom": 0.068, "dopants": {"P": {"effective_coordination_number": 3.9, "oxygen_bond_angstrom": 1.541, "share_of_its_oxygens_on_Si": 0.04, "share_of_its_oxygens_on_Hf": 0.65}, "Y": {"effective_coordination_number": 5.57, "oxygen_bond_angstrom": 2.265, "share_of_its_oxygens_on_Si": 0.0, "share_of_its_oxygens_on_Hf": 0.64}}, "strongest_Bragg_peak_of_the_outermost": {"Hf": 1.0, "Si": 0.51}, "fewest_bonds_to_cut_to_part_the_films": 2, "Si_O_Si_bridges": 47, "oxygens_on_one_Si": 2, "O_O_bonds": 0}, "structure_from_the_learned_potentials": {"cell_angstrom": [10.5, 10.5, 30.0], "elements": "Si Si O O O Si O Si Si O O Si O O Si O O O O O O Si O O Si Si Si Si O O O Si O O O O Si O Si O O O O O Si O O O Si O O Si O Si O O Si O O O Si O Si O O O O O Si O Si O O O O Hf O Hf O Hf O O Hf O Hf Hf O O Hf O O O Hf O Hf O Hf O O O Hf O Hf O Hf Hf O Hf O O O O O O O O O O O O Hf O O O O Hf Hf O O Hf O O O Hf Hf Hf O Hf O O Hf O O O O O O P P O O O O P O P O P Y O O O O O P O O O O Y", "tags": "01101100010001111011011010111101100111011111110010010011101000001100010021211111222212222112121221111122111221211121212122121212122221222111221111111111111111111111111111", "positions_angstrom": [[5.265, 9.789, 6.162], [7.59, 5.731, 9.183], [0.913, 6.213, 13.459], [4.364, 3.748, 6.567], [8.598, 5.065, 10.281], [1.036, 4.733, 12.816], [2.082, 4.79, 7.217], [4.171, 7.804, 8.175], [0.012, 1.104, 6.889], [3.705, 9.919, 11.76], [4.382, 6.175, 7.895], [0.307, 8.926, 5.897], [2.952, 1.602, 7.372], [9.579, 1.509, 13.062], [9.208, 8.802, 11.181], [7.966, 3.587, 13.085], [6.833, 5.729, 12.262], [5.263, 8.869, 7.539], [9.807, 2.545, 10.623], [9.281, 10.416, 11.078], [6.665, 4.502, 8.688], [3.821, 8.364, 11.375], [1.78, 2.929, 9.115], [0.81, 10.486, 6.001], [10.12, 1.221, 11.568], [8.231, 9.89, 6.134], [1.123, 7.725, 12.965], [6.641, 7.156, 11.543], [2.594, 4.322, 12.585], [1.202, 0.838, 11.67], [0.596, 0.721, 8.387], [6.69, 4.108, 12.274], [0.082, 3.789, 13.748], [3.448, 6.298, 5.526], [4.139, 8.991, 5.236], [7.83, 8.239, 11.874], [2.81, 0.709, 11.405], [6.679, 3.222, 10.879], [2.056, 1.378, 8.705], [2.55, 7.737, 12.192], [9.327, 8.206, 9.698], [3.055, 5.626, 18.39], [6.671, 6.842, 9.948], [5.194, 3.837, 12.865], [9.936, 4.144, 10.242], [3.585, 2.037, 11.82], [1.498, 8.148, 5.106], [10.365, 4.466, 8.694], [9.221, 2.881, 13.847], [6.758, 9.815, 5.476], [2.825, 8.132, 7.317], [5.707, 3.532, 9.603], [8.307, 6.558, 7.987], [2.994, 7.885, 5.709], [3.871, 8.056, 9.761], [2.878, 0.559, 9.77], [3.887, 3.608, 11.92], [8.932, 0.849, 6.526], [10.482, 8.228, 11.961], [9.318, 9.075, 5.208], [3.603, 5.219, 6.787], [0.397, 2.699, 6.778], [4.455, 2.186, 7.174], [5.073, 0.924, 6.336], [4.354, 4.098, 10.384], [0.44, 4.793, 11.309], [5.297, 2.321, 8.572], [10.45, 8.149, 7.316], [1.056, 3.74, 7.887], [5.223, 7.8, 11.966], [9.045, 8.014, 8.145], [8.076, 9.159, 7.567], [2.197, 5.677, 24.834], [10.285, 6.826, 19.768], [9.193, 5.677, 24.831], [0.529, 1.418, 20.889], [3.417, 0.458, 16.594], [3.886, 0.252, 20.683], [7.52, 7.085, 19.82], [6.233, 8.587, 19.401], [9.186, 2.867, 24.89], [2.192, 0.426, 24.84], [0.444, 1.718, 24.468], [0.448, 0.465, 22.884], [3.885, 5.296, 20.516], [9.2, 9.556, 23.371], [9.198, 0.428, 24.842], [0.443, 3.191, 23.082], [3.945, 6.966, 24.466], [4.514, 3.725, 19.289], [5.645, 4.73, 21.356], [5.694, 8.116, 24.893], [7.424, 5.398, 20.758], [5.69, 0.426, 24.827], [3.094, 7.748, 18.92], [7.453, 0.459, 22.884], [2.196, 4.304, 23.363], [2.226, 6.691, 20.493], [2.274, 4.247, 21.277], [9.338, 8.761, 18.343], [6.669, 8.92, 15.635], [5.829, 9.806, 21.216], [9.19, 4.302, 23.364], [7.431, 5.713, 22.884], [7.599, 0.702, 20.845], [1.89, 0.514, 17.837], [0.106, 0.431, 19.262], [5.688, 4.306, 23.367], [2.197, 2.869, 24.891], [9.158, 9.658, 21.237], [2.195, 8.119, 24.892], [8.613, 2.517, 15.294], [2.645, 1.329, 19.558], [4.822, 7.04, 19.894], [7.449, 8.437, 23.081], [7.21, 0.339, 16.116], [5.69, 5.674, 24.845], [1.643, 9.082, 18.656], [3.933, 0.457, 22.879], [0.436, 10.068, 16.369], [5.696, 9.548, 23.363], [5.688, 2.867, 24.891], [2.105, 9.964, 21.265], [3.946, 8.433, 23.073], [6.402, 8.434, 17.445], [3.94, 1.717, 24.46], [10.459, 8.847, 19.881], [3.942, 3.181, 23.066], [4.252, 9.462, 19.203], [7.444, 6.966, 24.468], [0.448, 8.437, 23.071], [0.449, 5.714, 22.879], [7.438, 3.187, 23.072], [0.61, 5.282, 20.701], [0.448, 6.97, 24.462], [2.197, 9.555, 23.365], [3.949, 5.71, 22.882], [6.657, 2.314, 15.876], [5.009, 1.63, 15.038], [9.163, 1.854, 21.141], [7.44, 1.72, 24.462], [9.2, 8.116, 24.894], [9.225, 4.701, 21.261], [7.409, 10.318, 19.117], [10.363, 4.631, 17.9], [6.343, 6.874, 15.146], [0.968, 2.311, 17.449], [0.031, 8.748, 15.619], [10.422, 3.15, 18.235], [7.069, 3.892, 19.432], [3.47, 7.45, 16.941], [6.03, 2.397, 17.786], [2.926, 0.465, 14.119], [5.84, 2.995, 19.187], [0.361, 7.476, 16.374], [3.57, 5.891, 16.907], [6.332, 4.301, 15.381], [4.002, 0.43, 15.115], [9.377, 6.631, 17.718], [9.095, 2.414, 18.143], [2.982, 5.134, 15.815], [7.622, 5.718, 16.953], [8.973, 8.842, 15.464], [4.934, 9.656, 15.055], [6.398, 5.653, 16.068], [5.811, 1.829, 20.259], [0.839, 8.716, 14.282], [0.472, 3.229, 19.748], [5.169, 5.658, 17.079], [8.93, 0.256, 17.461]]}, "structure_after_r2SCAN": {"cell_angstrom": [10.5, 10.5, 30.0], "elements": "Si Si O O O Si O Si Si O O Si O O Si O O O O O O Si O O Si Si Si Si O O O Si O O O O Si O Si O O O O O Si O O O Si O O Si O Si O O Si O O O Si O Si O O O O O Si O Si O O O O Hf O Hf O Hf O O Hf O Hf Hf O O Hf O O O Hf O Hf O Hf O O O Hf O Hf O Hf Hf O Hf O O O O O O O O O O O O Hf O O O O Hf Hf O O Hf O O O Hf Hf Hf O Hf O O Hf O O O O O O P P O O O O P O P O P Y O O O O O P O O O O Y", "tags": "01101100010001111011011010111101100111011111110010010011101000001100010021211111222212222112121221111122111221211121212122121212122221222111221111111111111111111111111111", "positions_angstrom": [[5.265, 9.789, 6.162], [7.608, 5.719, 9.187], [0.992, 6.259, 13.447], [4.364, 3.748, 6.567], [8.614, 5.049, 10.288], [1.12, 4.807, 12.734], [2.082, 4.79, 7.217], [4.171, 7.804, 8.175], [0.012, 1.104, 6.889], [3.73, 9.905, 11.752], [4.382, 6.175, 7.895], [0.307, 8.926, 5.897], [2.952, 1.602, 7.372], [9.676, 1.485, 13.07], [9.245, 8.801, 11.188], [7.988, 3.477, 13.146], [6.912, 5.694, 12.304], [5.263, 8.869, 7.539], [9.874, 2.574, 10.671], [9.312, 10.421, 11.079], [6.665, 4.502, 8.688], [3.895, 8.356, 11.351], [1.782, 2.927, 9.116], [0.81, 10.486, 6.001], [10.179, 1.211, 11.558], [8.231, 9.89, 6.134], [1.238, 7.754, 12.904], [6.698, 7.125, 11.579], [2.663, 4.366, 12.548], [1.255, 0.809, 11.661], [0.596, 0.721, 8.387], [6.741, 4.069, 12.304], [0.174, 3.832, 13.622], [3.448, 6.298, 5.526], [4.139, 8.991, 5.236], [7.885, 8.218, 11.904], [2.861, 0.7, 11.368], [6.718, 3.207, 10.888], [2.056, 1.378, 8.705], [2.599, 7.675, 12.052], [9.34, 8.208, 9.705], [3.874, 5.725, 18.597], [6.707, 6.817, 9.985], [5.241, 3.816, 12.886], [9.974, 4.166, 10.244], [3.603, 2.031, 11.834], [1.498, 8.148, 5.106], [10.365, 4.466, 8.694], [9.368, 2.892, 13.801], [6.758, 9.815, 5.476], [2.825, 8.132, 7.317], [5.738, 3.516, 9.609], [8.307, 6.558, 7.987], [2.994, 7.885, 5.709], [3.932, 8.072, 9.748], [2.914, 0.562, 9.746], [3.944, 3.598, 11.925], [8.932, 0.849, 6.526], [10.515, 8.268, 12.01], [9.318, 9.075, 5.208], [3.603, 5.219, 6.787], [0.397, 2.699, 6.778], [4.455, 2.186, 7.174], [5.073, 0.924, 6.336], [4.397, 4.088, 10.396], [0.506, 4.889, 11.241], [5.297, 2.321, 8.572], [10.45, 8.149, 7.316], [1.056, 3.74, 7.887], [5.274, 7.777, 11.974], [9.045, 8.014, 8.145], [8.076, 9.159, 7.567], [3.14, 5.797, 24.882], [11.199, 6.954, 19.74], [10.135, 5.797, 24.878], [1.436, 1.474, 20.927], [4.189, 0.432, 16.647], [4.81, 0.401, 20.708], [8.425, 7.141, 19.786], [7.116, 8.689, 19.447], [10.128, 2.988, 24.938], [3.134, 0.547, 24.888], [1.386, 1.839, 24.516], [1.39, 0.585, 22.932], [4.799, 5.456, 20.641], [10.142, 9.676, 23.418], [10.14, 0.548, 24.89], [1.386, 3.312, 23.13], [4.887, 7.087, 24.514], [5.389, 3.861, 19.433], [6.592, 4.869, 21.419], [6.637, 8.237, 24.941], [8.361, 5.49, 20.796], [6.633, 0.547, 24.874], [3.934, 7.886, 19.056], [8.395, 0.58, 22.932], [3.138, 4.425, 23.411], [3.121, 6.856, 20.645], [3.179, 4.376, 21.329], [10.073, 8.871, 18.301], [7.334, 9.011, 15.678], [6.758, 9.918, 21.268], [10.133, 4.422, 23.412], [8.373, 5.833, 22.932], [8.516, 0.814, 20.897], [2.669, 0.61, 17.872], [0.939, 0.537, 19.278], [6.63, 4.427, 23.415], [3.14, 2.989, 24.939], [10.054, 9.773, 21.272], [3.137, 8.239, 24.94], [9.015, 2.578, 15.337], [3.511, 1.397, 19.55], [5.71, 7.182, 19.982], [8.392, 8.558, 23.129], [7.74, 0.438, 16.242], [6.633, 5.795, 24.893], [2.462, 9.179, 18.683], [4.875, 0.578, 22.927], [1.102, 10.173, 16.346], [6.638, 9.668, 23.411], [6.63, 2.987, 24.939], [3.056, 10.121, 21.321], [4.888, 8.554, 23.121], [7.162, 8.514, 17.504], [4.882, 1.838, 24.508], [11.217, 8.963, 19.8], [4.884, 3.301, 23.113], [5.139, 9.571, 19.28], [8.387, 7.086, 24.516], [1.39, 8.558, 23.119], [1.392, 5.834, 22.927], [8.38, 3.307, 23.12], [1.533, 5.386, 20.651], [1.39, 7.091, 24.51], [3.139, 9.675, 23.413], [4.892, 5.83, 22.93], [7.095, 2.375, 15.906], [5.559, 1.632, 14.944], [10.079, 1.956, 21.214], [8.383, 1.841, 24.51], [10.142, 8.237, 24.942], [10.172, 4.832, 21.292], [8.266, 10.455, 19.159], [11.232, 4.76, 18.109], [7.032, 6.953, 15.227], [1.83, 2.454, 17.472], [0.604, 8.895, 15.597], [11.302, 3.244, 18.317], [7.955, 3.989, 19.473], [4.198, 7.503, 17.072], [6.78, 2.509, 17.881], [3.444, 0.375, 14.246], [6.697, 3.122, 19.28], [0.93, 7.594, 16.295], [4.362, 5.953, 17.098], [6.849, 4.394, 15.466], [4.616, 0.387, 15.117], [10.109, 6.694, 17.754], [9.972, 2.53, 18.18], [3.795, 5.112, 16.06], [8.413, 5.716, 16.898], [9.545, 9.071, 15.502], [5.593, 9.66, 15.0], [7.102, 5.728, 16.142], [6.701, 1.955, 20.349], [1.24, 8.822, 14.176], [1.391, 3.265, 19.812], [5.974, 5.808, 17.264], [9.602, 0.431, 17.401]]}, "notes_on_the_results": {"note": "This is one small cell. Its step scatters from cell to cell by 0.6 to 1.2 V, depending on the layer, so only the mean of many is a prediction. A state's shares are as the DFT code divides it among the atoms, and another division would give other shares. In 26 of the 114 cells in the mean, cutting 3 bonds or fewer would part the two films. The other 88 have a mean shift of −0.44 ± 0.13 V."}, "run_times": ["melt and quench of 2 cells with the learned potential PET-MAD, 64 runs (170 atoms): 2,610 to 5,539 s each on 4 vCPUs (AMD EPYC, Intel Xeon).", "r²SCAN relaxation, 128 runs (170 atoms): 126 to 662 s each on 16 vCPUs (AMD EPYC, Intel Xeon).", "HSE06 single point, 3 runs (170 atoms): 481 to 887 s each on 16 vCPUs (AMD EPYC, Intel Xeon)."]}